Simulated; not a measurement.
{"formula": "ZrGe2O6", "space_group": "C2/c", "property": "point defect", "of": {"defect": "F on O's site", "site": ["O", "8f", 0.1339, 0.492, 0.9538]}, "method": {"name": "r²SCAN supercell at one k-point, searched from several starting structures in PBEsol, corrected for its size, and set against HSE06's band edges", "program": "VASP 6.6.1, with our DFT code for the band edges and the permittivity, and pydefect 0.10.1 for the correction"}, "notes": ["A charge more negative than −1 would be unusual for this defect, and isn't counted. Its last electrons may be trapped on the host's atoms beside it. Whether a charge more negative than −1 is stable isn't known, since that turns on an energy that this method can't give.", "The remaining notes are on the crystal's structure and ground state.", "The gap in r²SCAN is typically 20 to 30% too narrow, by our tests."], "caution": "Some of these results are doubtful; see the notes after them.", "structure": {"cell": {"a": 10.239, "b": 9.358, "c": 5.659, "beta": 109.38}, "sites": [["Zr", "4e", 0, 0.1094, 0.25], ["Ge", "8f", 0.2014, 0.4182, 0.2507], ["O", "8f", 0.1159, 0.0618, 0.6303], ["O", "8f", 0.1339, 0.492, 0.9538], ["O", "8f", 0.1455, 0.2426, 0.23]], "relaxed_in": "r²SCAN", "starting_structure": "a calculated one from the Alexandria database"}, "values": {"host_band_gap_eV": 6.05, "stable_charges": [1, -1], "further_charges_may_be_stable": true, "transition_levels": [{"charges": "+1/-1", "above_valence_band_eV": 3.99, "below_conduction_band_eV": 2.06}], "formation_energy_with_fermi_level_at_valence_band_top_eV": {"+1": -2.74, "0": 2.25, "-1": 5.24}, "formation_energy_with_fermi_level_in_mid_gap_eV": 0.29, "growth_for_these_energies": {"favours_the_defect": "most", "chemical_potentials_from_elements_at_0_K_eV": {"F": -3.58, "O": -2.73}, "in_equilibrium_with": ["the phases into which the crystal would decompose, in its place", "elemental Ge", "solid ZrGeO₄ from the Materials Project", "solid ZrF₄ from the Materials Project"]}}, "ground_state": {"method": "r²SCAN", "program": "our DFT code", "energy_above_hull_meV_per_atom": 69, "magnetic_order": "none"}, "notes_on_the_results": {"notes": ["Charges from +1 to −3 were calculated, in a supercell of 72 atoms whose images lie 10.2 Å apart. There, at one mean-value k-point, away from Γ, VASP relaxed 24 defect structures with PBEsol, and then, with r²SCAN, the best at each charge that the defect held. A relaxation stops, often at its first step in the second functional, once it is predicted to gain under 4 meV more in the first or 8 meV in the second, and that gain is counted. One that runs out of steps may have up to 50 meV left. The size correction (after Kumagai and Oba) uses a static permittivity of 7.7 to 9.5 by axis. Of three sites it is on the one that is lowest at a charge of +1, by 0.01 and 0.46 eV in PBEsol. Its other charges were started only there, and on another site its levels may differ.", "Aligned by the mean electrostatic potential, HSE06's valence-band top lies 0.83 eV below r²SCAN's, and its conduction-band bottom 0.37 eV above r²SCAN's, whose gap is 4.86 eV with the supercell's settings. Unless it is said below, a deep level stays put while those edges move, so its depth changes by that edge's shift.", "The level (+1/−1) takes more than one electron at once (negative U), and there the charge 0 lies 0.99 eV higher.", "At a charge of +1, it has 2 Ge at 1.80 to 2.17 Å, where O had 2 Ge at 1.74 Å, and lies 0.3 Å off the site. At a charge of −1, it has 1 Ge at 1.97 Å, 1 Zr at 2.21 Å and 1 O at 2.36 Å, where O had 2 Ge at 1.74 Å (of which 1 Ge is now 3.16 Å away), and lies 2.1 Å off the site, and 2 O atoms have moved 0.6 to 0.8 Å off their sites. At a charge of −3, it has 1 Zr at 2.02 Å and 1 Ge at 2.27 Å, where O had 2 Ge at 1.74 Å (of which 1 Ge is now 3.77 Å away), and lies 2.5 Å off the site, and one O atom has moved 1.0 Å away from the defect's site.", "These energies put the crystal 69 meV per atom above its competing phases of other formulas, so it is taken as level with them, which narrows the chemical potentials' range or fixes them.", "The following capture's numbers are only for information, and aren't settled, since the energy of one of its two charges isn't. At a charge of −3 the defect can capture a hole from the valence-band top, which frees 5.04 eV. The atoms then move, by 10.3 amu^½ Å in mass-weighted distance, and give 1.03 eV to phonons, so the emission peaks at 4.01 eV. Of that relaxation, 0.24 eV is the correction for the cell's size, mostly for the ions' polarisation beyond it. The motion and its forces are only those within the cell. By the forces that set off that motion, the phonons' mean energy is 61 meV, and so the Huang–Rhys factor is 17. That makes the band 0.59 eV wide at half its height in the cold, and 0.65 eV at 300 K. The two states' parabolas cross 3.9 eV up, which is the classical barrier to capture without light. Any error in HSE06's gap passes into these energies. This capture is at the level (−2/−3), 5.04 eV above the valence-band top and 1.02 eV below the conduction-band bottom. That isn't among the levels above, since the state at a charge of −2 misses being stable by 0.02 eV where it comes nearest. In that state, with one unpaired electron and 52% of the atoms' spin on two Ge, it has 1 Zr at 2.07 Å, 1 Ge at 2.16 Å and 1 O at 2.44 Å, where O had 2 Ge at 1.74 Å (of which 1 Ge is now 3.42 Å away), and lies 2.3 Å off the site, and one O atom has moved 0.9 Å away from the defect's site.", "At a charge of −1 and −3 at least one starting structure didn't settle, or rearranged the whole cell, and is left out.", "These numbers aren't settled, and are only for information. With the Fermi level at the valence-band top, the formation energy came out at 10.32 eV at a charge of −2 and 15.36 eV at −3. Counted from the valence-band top, the runs put the level (−1/−3) at 5.06 eV.", "F₂ and O₂ are taken as no richer than at 1000 K and 1 bar, and all else is at 0 K. With the Fermi level less than 2.74 eV above the valence-band top, or less than 0.81 eV below the conduction-band bottom, its energy is below zero, so it would form until it had pushed the Fermi level back. No growth is in equilibrium with so unstable a crystal. Its own atoms' chemical potentials are on average 0.07 eV higher than those that are used, and one element's may be many times that, which would shift the formation energies, but not the levels.", "At a charge of −1 and −3 it has moved so far that it is really an interstitial beside a vacancy. Only the nearest neighbours are listed, so longer bonds may be left out. HSE06 often makes so wide a gap too narrow, by a few tenths of an eV or, in the widest, by over 2 eV, so levels may lie further from one edge or both than is given, and one just inside the true gap may be missed. The edges' error also passes into the formation energies of charged states, and of those with a shallow or localised carrier."], "on_the_method": {"known_error": "Twenty donors' levels were 0.15 eV from measured ones on average, but the seven deeper than 0.1 eV were 0.4 off and the worst 1.4; formation energies were 0.5 eV off for Schottky and Frenkel pairs, nearly all in halides, and a like calculation of neutral oxygen vacancies was 0.8 eV off."}}, "run_times": {"this_property": ["Our DFT code, r²SCAN single point (18 atoms, 36 k-points): 9 s on 4 vCPUs (AMD EPYC).", "Our DFT code, HSE06 single point with band energies (18 atoms, 24 k-points, bands at 1 k-point): 59 s on 16 vCPUs (AMD EPYC).", "Our DFT code, r²SCAN single point with band energies (18 atoms, 75 k-points, bands at 4 k-points): 16 s on 4 vCPUs (AMD EPYC).", "Our DFT code, r²SCAN DFPT Γ-point phonons, permittivity and Born charges with their ground state (18 atoms, 36 k-points, further k-points of its own for the field's response): 51 s on 16 vCPUs (AMD EPYC).", "pydefect, finite-size charge corrections, 28 runs: 2 to 3 s each on 4 vCPUs (AMD EPYC), summing to 73 s.", "Its runs, timed or not, include those on the perfect crystal, and any on an element, but not those behind its hull of competing phases."]}}